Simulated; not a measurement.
{"formula": "KPuO2(CO3)", "space_group": "P6_3/mmc", "property": "orbital make-up of the electronic states", "method": {"name": "r²SCAN+U (U = 1 eV on Pu), with Löwdin's projections of the states", "program": "dft", "known_error": "We haven't tested it with a U on an f shell, and without a U another choice of orbitals often changes a share by 10 to 60% of itself, and typically moves a centre by 0.1 eV, or by 0.3 for an early metal's d and 0.7 for a metal's p."}, "notes": ["The DFT code projects the states on free atoms' orbitals, made orthogonal by Löwdin's method, and our own script averages over energy, so counts and shares are approximate.", "A shell's centre is the mean energy of the middle 80% of its filled states, over all its element's atoms, and its marks are the means around their 10% and 90% points. Its count includes its share of the bonds, so a formally empty shell has one too.", "What a shell has below the lowest energy that is counted, as in the 2s bands of N, O and F, is left out, so its count can be short.", "Energies are from the valence-band top, and states are counted down to −12 eV, or −17 for K 3p. A shell may have gaps between its marks, so its centre is a mean and needn't be a level. Weight in a distant band can pull a mark far out, and the centre too.", "The U lowers the filled states of the shell that it acts on and raises the empty ones, so these figures depend on its size.", "In reality the 5f states of Pu are much changed by spin–orbit coupling and by correlation, which are left out, so their figures are only a rough guide.", "The shares of the highest filled and the lowest empty state are means over any states that are degenerate with them. Those within 0.3 eV can differ, since a flatter band nearby can outweigh that state.", "The rest of the states lies in shells that aren't named, such as most elements' outer s, or in no orbital, as between the atoms. Most metals' empty p shells aren't projected on, so their neighbours' counts and shares take in part of that weight.", "The d shell of Pu is wide enough to take in part of the neighbours' states, so its weight in the filled states can be too high.", "The remaining notes are on the crystal's structure and ground state.", "With spin–orbit coupling a gap in r²SCAN+U is usually too narrow, so it needn't be nearer the real one than the gap without.", "r²SCAN+U can choose the wrong magnetic order, or give one to a crystal that really has none."], "caution": "The crystal's structure or ground state is in some doubt; see the notes after the results.", "structure": {"cell": {"a": 5.097, "c": 9.929}, "sites": [["K", "2a", 0, 0, 0], ["Pu", "2c", "1/3", "2/3", 0.25], ["C", "2d", "1/3", "2/3", 0.75], ["O", "4f", "1/3", "2/3", 0.069], ["O", "6h", 0.8121, 0.6242, 0.25]], "relaxed_in": "r²SCAN+U (U = 1 eV on Pu)", "starting_structure": "a measured one from the Crystallography Open Database"}, "values": {"filled_shells": {"K 3p": {"electrons_per_atom": 6.0, "centre_eV": -12.26, "lower_mark_eV": -12.4, "upper_mark_eV": -12.1}, "Pu 6d": {"electrons_per_atom": 1.4, "centre_eV": -3.93, "lower_mark_eV": -7.3, "upper_mark_eV": -2.6}, "Pu 5f": {"electrons_per_atom": 5.1, "centre_eV": -0.98, "lower_mark_eV": -2.9, "upper_mark_eV": 0.0}, "C 2p": {"electrons_per_atom": 1.4, "centre_eV": -6.9, "lower_mark_eV": -7.4, "upper_mark_eV": -6.3}, "O 2p": {"electrons_per_atom": 4.5, "centre_eV": -3.55, "lower_mark_eV": -7.4, "upper_mark_eV": -2.2}}, "shares_within_0.3_eV_of_the_valence_band_top_percent": {"Pu 5f": 96, "O 2p": 3, "the rest": 1}, "shares_within_0.3_eV_of_the_conduction_band_bottom_percent": {"Pu 5f": 78, "O 2p": 18, "the rest": 4}, "shares_of_the_highest_filled_state_percent": {"Pu 5f": 94, "O 2p": 5, "the rest": 1}, "shares_of_the_lowest_empty_state_percent": {"Pu 5f": 75, "O 2p": 19, "the rest": 6}}, "ground_state": {"method": "r²SCAN+U", "program": "dft", "energy_above_hull_meV_per_atom": 0, "magnetic_order": "antiferromagnetic"}, "notes_on_the_results": {"notes": ["The highest energy at which K 3p holds most of the states is −12.02 eV, and the next band begins 2.55 eV above that.", "The remaining notes are on the crystal's structure and ground state.", "The ground state's moments on plutonium are the spins alone, without the orbital moments that spin–orbit coupling brings. The real moments on plutonium, and their order, may be quite different, or they may vanish.", "The electrons with a U may settle in several states, and this is the lowest that a search found in this cell."]}, "run_times": {"this_property": ["r²SCAN+U single point with density of states (32 atoms, 45 k-points, 462-point k-mesh for the density of states, spin-polarised): 68 s on 16 vCPUs (AMD EPYC)."]}}